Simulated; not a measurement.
{"title": "The resistivity that dilute Cl adds to PtAl", "method": "Plane-wave PAW DFT in our DFT code, at 570 eV with a Fermi–Dirac smearing of 0.1 eV. In a small cell of 64 sites, r²SCAN relaxed each defect from one or more shaken starts with no symmetry, and the lowest end was searched for lower electronic and magnetic states in each functional but LAK, which is run without spin, and only where r²SCAN finds no moment. A moment that gains under 0.01 eV is dropped. That form, and up to two within 0.2 eV of it, were then relaxed with their symmetry held in a large cell of 216 sites at the crystal's own lattice, which chose between them. The resistivity is that of a lone defect in the infinite metal, to all orders in the large cell's self-consistent potential (on 3×3×3 k-points), and is averaged over its equivalent sites and orientations. One at.% is one defect for each 100 of the crystal's atoms. PBEsol, RPBE and LAK take the same structure, scaled to their own volume of the crystal. It's the cold, dilute limit, with no phonons, clusters or Kondo effect, and with no spin–orbit coupling unless that is named.", "our tests": "In our r²SCAN tests on about ten symmetric defects in six good metals, a denser mesh or a smearing of 0.04 eV changed the resistivity by at most 2%, and a cell of half the size by at most 4% (or 5% for one very weak scatterer). On 28 impurities' places, about twice as many fresh starts of the same kinds found nothing lower by more than about 0.01 eV, but other kinds of start often did. The functionals' spread is no bound on the error. Every guest between the sites also had a separate search, which began with it in a host atom's place. That found a lower form for about one in twelve, all in compounds, and their records give that form or tell of it. About half of all the guests between the sites also had a wider search in VASP, which led to a form lower than ours for about 4% of them, so some of the rest probably have one too. Where H, B, C, N, O, F, P, S, Cl or Ar stands for a host atom, it was also searched from farther off that site. That found a lower form or pair at about one site in five, as their records say. Other guests had that search only in a few roomy hosts. About 600 of the searched sites also had a wider search in VASP, which led to a still lower form or pair at about 4% of them, so some of the rest probably have one too.", "lab check": "This method passed its lab check on elemental metals. The main method differed from the measured residual resistivities of 67 solutes and vacancies, in 12 elemental metals, by 30% on average, where our limit for passing is 35%. The 6 vacancies were off by a factor of 1.6 on average (5 too high), and the 12 solutes in cobalt by a factor of 1.6 on average (11 too low). The worst was a magnetic solute, too low by a factor of 4.9 in r²SCAN, but within a quarter in three other functionals. The main method differed from 6 less certain values, among them Ru's only two, by a factor of 2.3 on average. We found no measurement for Rh, Ir or a compound.", "host": {"formula": "PtAl", "structure": "B20", "space group": "P2_13 (198)", "a, b and c in r²SCAN, Å": [4.88, 4.88, 4.88]}, "defects": [{"defect": "Cl between the sites", "the added resistivity in the dilute limit, in µΩ·cm per at.%, as a mean over directions": {"r²SCAN": 157.0, "PBEsol": 156.0, "RPBE": 128.0, "LAK": 163.0}, "the methods' range, as % of their mean": 23, "that resistivity from the small cell, in r²SCAN": {"relaxed": 172.0, "relaxed, with spin–orbit coupling": 179.0}, "the relaxed defect, in r²SCAN": {"nearest atoms' distances from it, Å (and those of their sites in the perfect crystal)": ["1 Al at 2.18 (1.49)", "1 Al at 2.19 (1.75)", "1 Pt at 2.22 (1.64)", "1 Pt at 2.35 (1.94)"], "largest move of a host atom, Å": 0.72, "swelling of the crystal at a fixed number of sites, Å³, from the stress": 28.9, "Bader charge, e": -0.89, "host atoms' median Bader charges, e": {"Al": 2.22, "Pt": -2.22}}, "search": {"starts": 4, "of which ended in this form": 2, "next lowest ends, in r²SCAN": [{"eV higher, in the small cell": 0.5, "nearest atoms": {"Pt": 3, "Al": 4}, "shortest distance, Å": 2.34}]}, "doubts": ["Some of these results are doubtful; see the notes after them."], "notes_on_the_results": {"doubts": ["Defects add very much in this crystal, as they do in semimetals. The value is only the slope at vanishing concentration, with the pure, cold crystal's Fermi level. A whole at.% would shift and blur the bands, and may add far less, as it may at room temperature.", "A host atom has moved 0.72 Å from its site, so the name says only how the defect began, and the method is less reliable for it.", "Its r²SCAN energy of formation is about 0.4 eV lower than in the small cell, and so may not have converged.", "In LAK the program warns that the defect's disturbance fills the supercell."]}}, {"defect": "Cl on the Al site", "the added resistivity in the dilute limit, in µΩ·cm per at.%, as a mean over directions": {"r²SCAN": 182.0, "PBEsol": 168.0, "RPBE": 120.0, "LAK": 198.0}, "the methods' range, as % of their mean": 47, "that resistivity from the small cell, in r²SCAN": {"relaxed": 188.0, "with the host's atoms left on their sites": 144.0, "relaxed, with spin–orbit coupling": 189.0}, "the relaxed defect, in r²SCAN": {"nearest atoms' distances from it, Å (and those of their sites in the perfect crystal)": ["1 Pt at 2.56 (2.43)", "1 Pt at 2.59 (2.47)", "1 Pt at 2.60 (2.49)", "1 Pt at 2.76 (2.67)", "1 Pt at 2.78 (2.66)", "1 Pt at 2.83 (2.76)", "1 Al at 2.87 (2.78)", "1 Pt at 2.91 (2.82)", "1 Al at 3.01 (2.95)", "1 Al at 3.09 (3.06)", "1 Al at 3.13 (3.09)", "1 Al at 3.13 (3.11)"], "largest move of a host atom, Å": 0.14, "distance from the site's middle, Å": 0.24, "swelling of the crystal at a fixed number of sites, Å³, from the stress": 7.8, "Bader charge, e": -0.42, "host atoms' median Bader charges, e": {"Al": 2.21, "Pt": -2.21}}, "search": {"starts": 2, "of which ended in this form": 2}, "doubts": ["Some of these results are doubtful; see the notes after them."], "notes_on_the_results": {"doubts": ["Defects add very much in this crystal, as they do in semimetals. The value is only the slope at vanishing concentration, with the pure, cold crystal's Fermi level. A whole at.% would shift and blur the bands, and may add far less, as it may at room temperature."]}}, {"defect": "Cl bound to a vacancy on the Pt site", "the added resistivity in the dilute limit, in µΩ·cm per at.%, as a mean over directions": {"r²SCAN": 265.0, "PBEsol": 261.0, "RPBE": 148.0, "LAK": 278.0}, "the methods' range, as % of their mean": 55, "that resistivity from the small cell, in r²SCAN": {"relaxed": 244.0, "with the host's atoms left on their sites": 235.0, "relaxed, with spin–orbit coupling": 244.0}, "the relaxed defect, in r²SCAN": {"nearest atoms' distances from it, Å (and those of their sites in the perfect crystal)": ["3 Al at 2.36 (2.15)"], "largest move of a host atom, Å": 0.22, "distance from the site's middle, Å": 0.69, "swelling of the crystal at a fixed number of sites, Å³, from the stress": 9.1, "Bader charge, e": -1.05, "host atoms' median Bader charges, e": {"Al": 2.21, "Pt": -2.22}}, "search": {"starts": 2, "of which ended in this form": 2}, "doubts": ["Some of these results are doubtful; see the notes after them."], "notes_on_the_results": {"doubts": ["Defects add very much in this crystal, as they do in semimetals. The value is only the slope at vanishing concentration, with the pure, cold crystal's Fermi level. A whole at.% would shift and blur the bands, and may add far less, as it may at room temperature.", "In PBEsol the program warns that the defect's disturbance fills the supercell."]}}], "where it sits": {"about": "Each place's energy over the lowest one's, in eV, with any host atom that it replaces returned to the crystal. Vibrations are left out, and this doesn't say how much dissolves. The energies depend on the host's chemical potentials, and are given at the two outer bounds, where one of its own point defects costs nothing. A compound that forms a second phase first can stop an eV or more short of either. A functional is left out if those defects lack it, or if in it they would form by themselves. A place that is lowest at both bounds is lowest at any composition, and otherwise these don't settle it. From the small cell to the large one, the difference between the host's two chemical potentials moves in r²SCAN by about 0.3 eV at the bound that is rich in Al, so these energies may not have converged.", "at the bound that is rich in Pt": {"between the sites": {"r²SCAN": 3.05, "PBEsol": 3.12, "RPBE": 2.82}, "on the Al site": {"r²SCAN": 0.0, "PBEsol": 0.0, "RPBE": 0.0}, "bound to a vacancy on the Pt site": {"r²SCAN": 0.95, "PBEsol": 1.03, "RPBE": 0.8}}, "at the bound that is rich in Al": {"between the sites": {"r²SCAN": 4.07, "PBEsol": 4.0, "RPBE": 3.79}, "on the Al site": {"r²SCAN": 2.99, "PBEsol": 2.79, "RPBE": 2.74}, "bound to a vacancy on the Pt site": {"r²SCAN": 0.0, "PBEsol": 0.0, "RPBE": 0.0}}, "halfway between those": {"between the sites": {"r²SCAN": 3.08, "PBEsol": 3.04, "RPBE": 2.91}, "on the Al site": {"r²SCAN": 1.02, "PBEsol": 0.88, "RPBE": 0.97}, "bound to a vacancy on the Pt site": {"r²SCAN": 0.0, "PBEsol": 0.0, "RPBE": 0.0}}}, "series": ["The resistivity of Cl between the sites in conductors for wiring (those whose own defects typically add over 60 µΩ·cm per at.%)", "The resistivity of foreign atoms between the sites of PtAl", "The resistivity of Cl in place of an atom in conductors for wiring (those whose own defects typically add over 60 µΩ·cm per at.%)", "The resistivity of foreign atoms on the Al site of PtAl", "The resistivity of foreign atoms on the Pt site of PtAl"], "structures, in r²SCAN": {"crystal": {"primitive vectors, Å": [[4.8798, 0.0, 0.0], [0.0, 4.8798, 0.0], [0.0, 0.0, 4.8798]], "atoms, Å": ["Al 4.1192 4.1192 4.1192", "Al 3.2006 0.7606 1.6793", "Al 1.6793 3.2006 0.7606", "Al 0.7606 1.6793 3.2006", "Pt 0.756 0.756 0.756", "Pt 1.684 4.1239 3.1959", "Pt 3.1959 1.684 4.1239", "Pt 4.1239 3.1959 1.684"], "supercell, in primitive vectors": [[3, 0, 0], [0, 3, 0], [0, 0, 3]]}, "Cl between the sites": {"place in the crystal, Å": [0.246, 3.341, 3.344], "nearest atoms, from there": ["Cl 0 0 0", "Al -1.564 0.931 1.196", "Al 0.388 -2.147 -0.132", "Pt 1.885 1.155 -0.149", "Pt -1.175 -0.153 -2.028", "Al 1.474 -0.143 2.407", "Pt -2.083 -1.86 0.839", "Al 1.479 -0.087 -2.648", "Pt 0.519 2.308 2.312", "Al 0.551 3.293 -0.124", "Pt -1.038 -0.169 3.294", "Al -1.938 2.295 -1.717", "Pt 2.928 -1.661 0.802", "Pt 0.529 2.317 -2.616", "Pt 0.517 -2.612 2.34", "Pt -3.52 0.72 -0.228", "Pt 0.519 -2.548 -2.594", "Al -1.977 -2.62 -1.704", "Pt -1.917 3.271 0.741", "Al 4.033 0.732 0.848", "Al 2.928 -2.557 -1.64", "Pt 3.888 -0.164 -1.684", "Al -3.56 -0.267 2.35", "Al 3.064 2.419 -1.785", "Al -1.043 -4.213 0.824", "Al -1.032 0.852 -4.233", "Al -3.564 -0.151 -2.695"]}, "Cl on the Al site": {"place in the crystal, Å": [4.119, 4.119, 4.119], "nearest atoms, from there": ["Cl -0.118 0.094 -0.187", "Pt 0.019 -0.925 2.53", "Pt 1.566 1.549 1.557", "Pt 2.538 0.014 -0.921", "Pt -0.936 2.551 0.011", "Pt -0.935 -2.56 -0.009", "Pt -0.034 -0.946 -2.559", "Pt -2.564 -0.042 -0.944", "Al 2.45 -0.903 1.545", "Al 1.519 -2.464 -0.935", "Al -0.893 1.544 2.471", "Al -2.457 -0.954 1.533", "Al 1.572 2.482 -0.906", "Al -0.956 1.548 -2.513", "Pt -3.337 1.511 1.507", "Pt 1.508 -3.342 1.516", "Pt 1.514 1.514 -3.346", "Al -0.918 -3.358 2.449", "Al 2.442 -0.918 -3.362", "Al -3.373 2.443 -0.925", "Al -0.922 -3.393 -2.468", "Al -3.388 -2.491 -0.914", "Al -2.489 -0.925 -3.403", "Pt -2.428 0.003 3.949", "Pt 3.948 -2.431 0.006", "Pt 0.009 3.949 -2.429"]}, "Cl bound to a vacancy on the Pt site": {"place in the crystal, Å": [0.756, 0.756, 0.756], "nearest atoms, from there": ["Cl 0.399 0.399 0.399", "Al -1.466 -1.466 -1.466", "Al -0.017 0.871 -2.498", "Al 0.871 -2.498 -0.017", "Al -2.498 -0.017 0.871", "Al 2.648 0.004 1.012", "Al 1.012 2.648 0.004", "Al 0.004 1.012 2.648", "Pt 0.924 -1.502 -2.417", "Pt -2.417 0.924 -1.502", "Pt -1.502 -2.417 0.924", "Pt 2.53 0.943 -1.589", "Pt 0.943 -1.589 2.53", "Pt -1.589 2.53 0.943", "Al 3.34 -1.507 -1.519", "Al -1.519 3.34 -1.507", "Al -1.507 -1.519 3.34", "Pt 0.913 3.31 -2.436", "Pt 3.31 -2.436 0.913", "Pt -2.436 0.913 3.31", "Pt 0.914 3.379 2.464", "Pt 2.464 0.914 3.379", "Pt 3.379 2.464 0.914", "Al -0.004 -3.963 -2.435", "Al -2.435 -0.004 -3.963", "Al -3.963 -2.435 -0.004"]}}, "run_times": ["r²SCAN relaxation of the perfect crystal in our DFT code (8 atoms): 20 s on 8 vCPUs (Intel Xeon).", "r²SCAN relaxations from several starts, without symmetry, in our DFT code, 3 runs (64 to 65 atoms): 705 to 1,364 s each on 16 vCPUs (AMD EPYC 9755, Intel Xeon).", "r²SCAN search for lower electronic states in our DFT code, 3 runs (64 to 65 atoms): 181 to 1,074 s each on 16 vCPUs (AMD EPYC, Intel Xeon).", "PBEsol stresses of the perfect crystal, for its volume, in our DFT code (8 atoms): 42 s on 8 vCPUs (AMD EPYC).", "PBEsol search for lower electronic states in our DFT code, 3 runs (64 to 65 atoms): 145 to 361 s each on 16 vCPUs (AMD EPYC, Intel Xeon 6975P-C).", "RPBE stresses of the perfect crystal, for its volume, in our DFT code (8 atoms): 42 s on 8 vCPUs (AMD EPYC).", "RPBE search for lower electronic states in our DFT code, 3 runs (64 to 65 atoms): 203 to 460 s each on 16 vCPUs (AMD EPYC 9755, Intel Xeon, Intel Xeon 6975P-C).", "r²SCAN relaxation in our DFT code, in which at least one calculation stopped for want of memory, 2 runs: 785 to 993 s each on 16 vCPUs (AMD EPYC, Intel Xeon).", "r²SCAN relaxation in our DFT code, 2 runs (216 to 217 atoms): 33 to 36 s each on one H100.", "r²SCAN residual resistivity in our DFT code, in which at least one calculation stopped for want of memory: 1,460 s on 16 vCPUs (Intel Xeon Platinum 8488C).", "r²SCAN residual resistivity in our DFT code (217 atoms): 40 s on one H100.", "PBEsol residual resistivity in our DFT code, in which at least one calculation stopped for want of memory: 920 s on 16 vCPUs (Intel Xeon Platinum 8488C).", "PBEsol residual resistivity in our DFT code (217 atoms): 34 s on one H100.", "RPBE residual resistivity in our DFT code, in which at least one calculation stopped for want of memory: 587 s on 16 vCPUs (Intel Xeon 6975P-C).", "RPBE residual resistivity in our DFT code (217 atoms): 35 s on one H100.", "LAK stresses of the perfect crystal, for its volume, in our DFT code (8 atoms): 61 s on 8 vCPUs (AMD EPYC).", "LAK residual resistivity in our DFT code, in which at least one calculation stopped for want of memory, 2 runs: 555 to 869 s each on 16 vCPUs (AMD EPYC 9755, Intel Xeon).", "LAK residual resistivity in our DFT code, 2 runs (216 to 217 atoms): 48 to 54 s each on one H100.", "r²SCAN residual resistivity in our DFT code, 7 runs (64 to 216 atoms): 191 to 2,837 s each on 16 vCPUs (AMD EPYC, AMD EPYC 9755, Intel Xeon, Intel Xeon 6975P-C).", "r²SCAN+SOC residual resistivity in our DFT code, in which at least one calculation stopped for want of memory, 2 runs: 131 to 145 s each on 16 vCPUs (Intel Xeon).", "r²SCAN+SOC residual resistivity in our DFT code, 2 runs (64 to 65 atoms): 46 s each on one H100.", "r²SCAN single point on the perfect supercell in our DFT code, 2 runs (64 to 216 atoms): 20 to 72 s each on 16 vCPUs (AMD EPYC).", "PBEsol single point on the perfect supercell in our DFT code (216 atoms): 52 s on 16 vCPUs (AMD EPYC).", "RPBE single point on the perfect supercell in our DFT code (216 atoms): 52 s on 16 vCPUs (AMD EPYC).", "r²SCAN stresses of the perfect crystal, for its volume, in our DFT code (8 atoms): 42 s on 8 vCPUs (AMD EPYC).", "PBEsol residual resistivity in our DFT code, 2 runs (216 atoms): 2,365 to 2,504 s each on 16 vCPUs (Intel Xeon, Intel Xeon Platinum 8488C).", "RPBE residual resistivity in our DFT code, 2 runs (216 atoms): 1,199 to 2,159 s each on 16 vCPUs (Intel Xeon).", "r²SCAN relaxation in our DFT code (216 atoms): 680 s on 16 vCPUs (AMD EPYC 9755).", "LAK residual resistivity in our DFT code (216 atoms): 1,026 s on 16 vCPUs (AMD EPYC 9755).", "r²SCAN+SOC residual resistivity in our DFT code (64 atoms): 1,008 s on 16 vCPUs (Intel Xeon)."]}